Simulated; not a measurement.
{"material": "perovskite SrTiO₃ with 2 N for O and 1 O vacancy in 4 formula units, in the lowest arrangement found, stress-free", "wanted": "its permittivity, soft modes and gap, as a capacitor's dielectric", "series": ["perovskite SrTiO₃ with n times 2 N for O and 1 O vacancy, in the lowest arrangement found, stress-free: the share changes"], "method": "Plane-wave PAW DFT in VASP 6.6.1 (a patched build, r10), at 0 K and without spin, in a neutral periodic cell, Sr₄Ti₄O₉N₂. It has a cutoff of 600 eV, mostly the GW potentials, a correction for Pulay stress, and 16 k-points, moved a quarter of a step off Γ. The learned potential PET-MAD relaxed all 32 distinct arrangements of the added and missing atoms. It then searched for distortions from 206 shaken starts, and PBEsol relaxed its lowest 5 minima and went on from the lowest. The arrangements had two searches, of which the second and longer favoured symmetric ones, and replaced the first only if PBEsol put it 3 meV per formula unit lower. Each functional relaxed the atoms and the lattice itself, and went on downhill wherever a vibration at Γ was unstable, alone or with a strain, whose stiffness was taken from the learned potential. So only distortions with this cell's period were tried. Force constants are by central differences: along all 54 directions in PBEsol, and along the soft and polar ones (15 in r²SCAN+rVV10 and 15 in the LDA) in the others, with PBEsol's between the rest. Optical permittivities and Born charges are by perturbation theory, which VASP doesn't have for meta-GGAs. So each permittivity that is labelled r²SCAN+rVV10 has that functional's structure and forces, but PBEsol's optical part and Born charges on that structure. For fields of 1 MV/cm, the atoms are relaxed at fixed strain under the field's forces on their zero-field Born charges, with the symmetry that the field leaves. Gaps are on a finer mesh through Γ. A hybrid's is for the r²SCAN+rVV10 structure, as PBEsol's gap there plus the hybrid's change from it on a coarse mesh. The dielectric-dependent hybrid is PBE0 with its share of exact exchange set to 1 over PBEsol's mean optical permittivity there.", "definitions": "Permittivities are relative and at fixed strain, for one domain with classical ions at 0 K, and have no part from moving walls, hopping defects or carriers. a, b and c are the conventional axes of the ideal perovskite structure, as this cell deforms them. Where it shears them, values along a, b and c are along the three perpendicular directions that lie nearest to them. A mean is a third of the trace. A numerical range is for every force constant being 0.1 eV/Å² stiffer or softer, and a permittivity is given as over a value where a direction that carries a dipole is too flat to resolve. The permittivity between two fields is the change in electric displacement over the change in field, each applied to the relaxed cell. An axis's soft mode is the lowest transverse vibration that gives at least a tenth of the ions' permittivity along it, or else the one that gives most. Where several give about a tenth, a slight change in the forces can change which that is. A negative frequency is an imaginary one. A polar distortion is one that allows a polarisation which the ions on their ideal sites wouldn't, and may be only a dopant's off-centring. Shifts are from the nearest ideal sites, less the anions' mean shift. Their polarisation has no part from the electrons, and includes that of the atoms that move around a dopant or vacancy, which isn't ferroelectricity. Space groups hold within 0.012 Å, and coordinations are Hoppe's effective ones. A cell's framework is the bonds of the cations on Ti's sites, up to 1.3 times each one's mean length. The cell counts as its phase while it keeps most of the ideal framework's bonds, gains few others, and keeps roughly its shape, so it may be tilted, distorted, or rebuilt around a dopant.", "known_errors": ["Against measurements, where the first method is judged by marks that were set beforehand. In these checks alone, a cell with any polar distortion counts as having a 1/ε of 0, since none of the measured crystals is ferroelectric.", "1/ε of titanates and KTaO₃ at room temperature, in r²SCAN+rVV10, PBEsol and the LDA: 5 values are off by a mean 46%, 61% and 32%, or with signs −43%, −61% and −12% (mark 20%). That misses. Scored again afterwards, with each polar cell's own permittivity: 5 values are off by a mean 36%, 42% and 32%, or with signs −33%, −41% and −12%.", "1/ε of rutile, titanates and BaZrO₃ under 50 K, in r²SCAN+rVV10, PBEsol and the LDA: 6 values are off by a mean 32%, 49% and 31%, or with signs −27%, −49% and −2.7% (mark 20%). That misses.", "1/ε between undoped oxides or their axes, in r²SCAN+rVV10, PBEsol and the LDA: 20 changes are off by 23%, 24% and 26% of their mean size (mark 50%); the sign is right in 20, 20 and 20 of 20 (mark 80%). That passes. Scored again afterwards, with each polar cell's own permittivity: 20 changes are off by 24%, 26% and 26% of their mean size; the sign is right in 20, 19 and 20 of 20.", "1/ε with doping or alloying, in rutile, perovskites and MgO, where Al in rutile has only a sign, in r²SCAN+rVV10, PBEsol and the LDA: 7 changes are off by 132%, 122% and 136% of their mean size (mark 50%); the sign is right in 8, 5 and 7 of 10 (mark 80%). That misses. Scored again afterwards, with each polar cell's own permittivity: 7 changes are off by 62%, 72% and 63% of their mean size; the sign is right in 8, 6 and 7 of 10.", "Whether a crystal, alloy or strained film is ferroelectric when cold, in r²SCAN+rVV10, PBEsol and the LDA: it's right in 17, 15 and 17 of 19 (mark 80%). That passes.", "SrTiO₃'s permittivity between ±1 MV/cm at room temperature, from a fit that is probably extrapolated, and which of two directions in rutile a field lowers more, in r²SCAN+rVV10, PBEsol and the LDA: 1 value is off by 39%, 54% and 17%, or with signs 39%, 54% and 17% (mark 30%); the sign is right in 1, 1 and 1 of 1 (mark 100%). That misses.", "Undoped oxides' soft modes at room temperature, in r²SCAN+rVV10, PBEsol and the LDA: 11 values are off by a mean 17%, 27% and 15%, or with signs −14%, −27% and −9% (mark 15%). That misses.", "Undoped oxides' lattice constants at room temperature, in r²SCAN+rVV10, PBEsol and the LDA: 12 values are off by a mean 0.2%, 0.3% and 1.2%, or with signs −0.2%, −0.3% and −1.2% (mark 0.5%). That passes.", "Undoped oxides' optical permittivity, which for the first method is PBEsol's on its structure, in r²SCAN+rVV10, PBEsol and the LDA: 7 values are off by a mean 15%, 16% and 15%, or with signs 15%, 16% and 15% (mark 10%). That misses.", "Undoped oxides' gaps, mostly optical ones, in HSE06, the dielectric-dependent hybrid, r²SCAN+rVV10, PBEsol and the LDA: 18 values are off by a mean 8%, 6%, 29%, 42% and 40%, or with signs −2.6%, 3.0%, −29%, −42% and −40% (mark 10%); 11 changes are off by 38%, 20%, 38%, 48% and 43% of their mean size (mark 50%); the sign is right in 10, 11, 10, 9 and 10 of 11 (mark 80%). That passes.", "Undoped SrTiO₃ is slightly ferroelectric here in r²SCAN+rVV10 and PBEsol, but not in the LDA, so a change that undoes this can raise its permittivity. The real crystal isn't polar even when cold, because of its ions' quantum motion, which is left out here.", "A ferroelectric cell's permittivity is that of one frozen domain. So a dopant or strain that makes it more polar can lower it here, and yet raise it at room temperature, by bringing the Curie point nearer. No such permittivity has a check against measurements.", "A finer k-mesh moved a soft mode's force constant by up to 0.1 eV/Å² in rutile, anatase and SrTiO₃, which is about 3% of a permittivity of 100, and 30% of one of 1,000. Equivalent axes can differ by as much. Four cases were repeated whole on finer meshes, which moved their gaps by under 1%.", "In the first 63 repeats in Quantum ESPRESSO, with other potentials, PBEsol's 1/ε differed by a median 3%. Soft crystals differed more: KTaO₃'s permittivity was about 330 here and 2,500 there, and BaO's 109 and 75.", "A doped cell is one arrangement, and not an average over them. So the arrangement, and the cell's shape, can decide the sign of a change, and of a trend with the share.", "The learned potential slightly favours polar forms. Of the first 135 cells that were searched again from another seed, two ended lower, by 1 and 4 meV per formula unit. "], "doubts": ["Some of these results are doubtful; see the notes after them."], "static_permittivity_along_a_b_c": {"r²SCAN+rVV10": [80.8, 64.0, 57.3], "PBEsol": [84.3, 67.7, 61.6], "LDA": [64.0, 55.7, 52.3]}, "mean_static_permittivity": {"r²SCAN+rVV10": 67.4, "PBEsol": 71.2, "LDA": 57.3}, "principal_static_permittivities": {"r²SCAN+rVV10": [56.7, 63.5, 81.9], "PBEsol": [60.1, 68.1, 85.4], "LDA": [51.0, 56.0, 65.0]}, "optical_permittivity_along_a_b_c": {"PBEsol on the r²SCAN+rVV10 structure": [6.2, 5.98, 6.36], "PBEsol": [6.18, 5.97, 6.34], "LDA": [6.28, 6.06, 6.53]}, "along a (the most polarisable axis in PBEsol)": {"static_permittivity's_numerical_range": {"r²SCAN+rVV10": [75.4, 88.4], "PBEsol": [78.0, 93.5], "LDA": [60.4, 68.9]}, "permittivity_between_fields_of_±1_MV_per_cm": {"r²SCAN+rVV10": 78.0, "PBEsol": 91.4, "LDA": 63.9}, "polarisation_gained_in_each_field_uC_per_cm2": {"r²SCAN+rVV10": [5.55, 8.08], "PBEsol": [5.55, 10.45], "LDA": [4.83, 6.32]}, "energy_stored_in_each_field_J_per_cm3": {"r²SCAN+rVV10": [2.57, 4.04], "PBEsol": [2.54, 5.46], "LDA": [2.3, 3.25]}}, "soft_mode_along_a_b_c_per_cm": {"r²SCAN+rVV10": [86, 168, 86], "PBEsol": [79, 144, 166], "LDA": [70, 169, 179]}, "its_share_of_the_ions'_permittivity": {"r²SCAN+rVV10": [0.17, 0.14, 0.15], "PBEsol": [0.32, 0.11, 0.22], "LDA": [0.12, 0.11, 0.18]}, "the_cell's_lowest_and_highest_optical_vibration_per_cm": {"PBEsol": [62, 976]}, "gap_eV": {"r²SCAN+rVV10": 1.89, "PBEsol": 1.56, "LDA": 1.48, "HSE06": 2.92, "dielectric-dependent hybrid": 2.91}, "dielectric-dependent_hybrid's_share_of_exact_exchange": 0.162, "space_group": {"r²SCAN+rVV10": "P1, with a polar distortion", "PBEsol": "P1, with a polar distortion", "LDA": "P1, with a polar distortion"}, "a_b_c_A": {"r²SCAN+rVV10": [3.966, 3.902, 3.92], "PBEsol": [3.962, 3.886, 3.917], "LDA": [3.918, 3.856, 3.872]}, "angles_deg": {"r²SCAN+rVV10": [90.0, 89.7, 89.9], "PBEsol": [90.0, 89.7, 89.9], "LDA": [90.0, 89.6, 89.9]}, "volume_per_formula_unit_A3": {"r²SCAN+rVV10": 60.66, "PBEsol": 60.3, "LDA": 58.48}, "mean_polar_shift_of_Ti_along_a_b_c_A": {"r²SCAN+rVV10": [0.015, -0.003, 0.082], "PBEsol": [0.024, -0.003, 0.087], "LDA": [0.017, -0.001, 0.068]}, "polarisation_of_the_ions'_shifts_by_formal_charges_uC_per_cm2": {"r²SCAN+rVV10": 10.0, "PBEsol": 11.2, "LDA": 9.0}, "mean_angle_at_the_anions_that_join_octahedra_deg": {"r²SCAN+rVV10": 167.2, "PBEsol": 166.3, "LDA": 166.4}, "what_explains_them_in_r²SCAN+rVV10": {"by_element": {"Sr": {"mean_bond_A": 2.719, "shortest_bond_A": 2.527, "coordination": 9.8, "largest_shift_A": 0.18, "mean_PBEsol_born_charge_along_a_b_c_e": [2.61, 2.46, 2.43]}, "Ti": {"mean_bond_A": 1.93, "shortest_bond_A": 1.78, "coordination": 5.1, "largest_shift_A": 0.25, "mean_PBEsol_born_charge_along_a_b_c_e": [5.49, 6.16, 6.16]}, "O": {"largest_shift_A": 0.48, "mean_PBEsol_born_charge_along_a_b_c_e": [-2.65, -3.4, -3.0]}, "N": {"largest_shift_A": 0.25, "mean_PBEsol_born_charge_along_a_b_c_e": [-4.26, -1.91, -3.67]}}, "framework's_bonds": {"ideal": 22, "lost": 0, "new": 0}, "cations_on_the_sites_beside_each_anion_vacancy": ["Ti Ti"], "valence_edge": {"over_the_mean_potential_at_the_oxygen_cores_eV": 122.71, "elements'_shares": {"O": 0.56, "N": 0.34, "Ti": 0.06}}, "conduction_edge": {"over_the_mean_potential_at_the_oxygen_cores_eV": 124.59, "elements'_shares": {"Ti": 0.94}}}, "changes": {"from": "perovskite SrTiO₃, stress-free", "1000 over the mean static permittivity": {"r²SCAN+rVV10": 13.3, "PBEsol": 10.9, "LDA": 15.9, "methods_agree_on_the_sign": "yes"}, "the permittivity between fields of ±1 MV/cm along the most polarisable axis": {"r²SCAN+rVV10": -161.0, "PBEsol": -175.6, "LDA": -131.1, "methods_agree_on_the_sign": "yes"}, "the gap, in eV": {"r²SCAN+rVV10": -0.49, "PBEsol": -0.56, "LDA": -0.5, "HSE06": -0.57, "dielectric-dependent hybrid": -0.51, "methods_agree_on_the_sign": "yes"}}, "wholly_in_r²SCAN+rVV10": {"method": "The same structure and force constants, with r²SCAN+rVV10's own optical permittivity and Born charges, from finite fields on a k-mesh of their own. In tests in PBEsol, such meshes made the optical permittivity 2 to 3% too low.", "static_permittivity_along_a_b_c": [77.6, 61.3, 54.8], "optical_permittivity_along_a_b_c": [5.55, 5.34, 5.65]}, "r²SCAN+rVV10_structure": {"cell_A": [[3.97, 3.906, 0.009], [3.961, -3.898, 0.011], [-0.021, 0.002, -7.84]], "fractional_positions": {"Sr": "0.9948 0.9930 0.4816; 0.9972 0.9856 0.0137; 0.5031 0.5018 0.4874; 0.4986 0.5059 0.0078", "Ti": "0.0318 0.5316 0.7495; 0.9935 0.4862 0.2256; 0.4788 0.9879 0.7469; 0.5021 0.0043 0.2498", "O": "0.9514 0.4415 0.5294; 0.3206 0.2989 0.7485; 0.5241 0.0137 0.5020; 0.2413 0.2373 0.2601; 0.5069 0.0130 0.0020; 0.2483 0.7384 0.2540; 0.7520 0.7682 0.7566; 0.7392 0.2469 0.2494; 0.7517 0.7472 0.2525", "N": "0.9806 0.4625 0.9921; 0.2341 0.7859 0.7410"}}, "notes_on_the_results": {"doubts": ["In r²SCAN+rVV10, PBEsol and the LDA the cell is polar, so its permittivity may be a frozen ferroelectric's, and far from that at room temperature."]}, "run_times": ["a search with the learned potential PET-MAD (19 atoms): 158 s on 16 vCPUs (AMD EPYC).", "a search with the learned potential PET-MAD (19 atoms): 146 s on 32 vCPUs (AMD EPYC).", "PBEsol relaxation in VASP, 6 runs (19 atoms): 181 to 528 s each on 16 vCPUs (AMD EPYC, Intel Xeon).", "PBEsol forces on displaced atoms in VASP, 6 runs (19 atoms): 685 to 1,285 s each on 16 vCPUs (AMD EPYC, Intel Xeon).", "r²SCAN+rVV10 relaxation in VASP (19 atoms): 762 s on 16 vCPUs (AMD EPYC).", "PBEsol permittivity and Born charges by perturbation theory in VASP, 2 runs (19 atoms): 622 to 704 s each on 16 vCPUs (AMD EPYC).", "r²SCAN+rVV10 forces on displaced atoms in VASP, 6 runs (19 atoms): 526 to 1,022 s each on 16 vCPUs (AMD EPYC).", "r²SCAN+rVV10 relaxation under constant forces in VASP, 3 runs (19 atoms): 325 to 1,259 s each on 16 vCPUs (AMD EPYC).", "r²SCAN+rVV10 levels on a fine mesh in VASP (19 atoms): 459 s on 16 vCPUs (AMD EPYC).", "PBEsol relaxation under constant forces in VASP, 2 runs (19 atoms): 276 to 308 s each on 16 vCPUs (AMD EPYC).", "PBEsol levels on a fine mesh in VASP, 2 runs (19 atoms): 165 to 168 s each on 16 vCPUs (AMD EPYC).", "LDA relaxation in VASP (19 atoms): 348 s on 16 vCPUs (AMD EPYC).", "LDA forces on displaced atoms in VASP, 4 runs (19 atoms): 141 to 823 s each on 16 vCPUs (AMD EPYC, Intel Xeon).", "LDA permittivity and Born charges by perturbation theory in VASP (19 atoms): 691 s on 16 vCPUs (AMD EPYC).", "LDA relaxation under constant forces in VASP, 2 runs (19 atoms): 143 to 167 s each on 16 vCPUs (Intel Xeon).", "LDA levels on a fine mesh in VASP (19 atoms): 135 s on 16 vCPUs (AMD EPYC).", "HSE06 single point in VASP (19 atoms): 481 s on 32 vCPUs (AMD EPYC).", "dielectric-dependent hybrid single point in VASP (19 atoms): 403 s on 32 vCPUs (AMD EPYC).", "r²SCAN+rVV10 permittivity and Born charges in finite fields in VASP (19 atoms): 1,437 s on 32 vCPUs (AMD EPYC)."]}